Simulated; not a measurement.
{"formula": "LaZn2Al2", "space_group": "I4/mmm", "property": "electron–phonon coupling and superconductivity", "method": {"name": "Harmonic phonons and their coupling to the electrons by linear response in r²SCAN, without spin–orbit coupling, and then the isotropic Eliashberg equations, with an assumed μ* of 0.13, the conventional value (arXiv:cond-mat/9604124), which we take at the phonons' root mean square energy", "program": "dft", "known_error": "In our tests on 39 superconductors it gave 0.3 to 5.5 times the measured transition temperature, and typically 1.3 times, on 20 its λ was typically 1.5 times the value inferred from experiment, and a few metals that hardly superconduct, or don't, got transitions of up to 12 K."}, "notes": ["The mesh of phonons stands for a supercell 12 Å wide. The electrons' smearing of 0.4 eV, with which the phonons were calculated, can hide a weak charge-density wave. For the sums over the Fermi surface, the phonons and their coupling were interpolated onto a much denser mesh.", "A transition temperature of zero means that none was found down to 0.1 K."], "structure": {"cell": {"a": 4.245, "c": 10.96}, "sites": [["La", "2a", 0, 0, 0], ["Zn", "4e", 0, 0, 0.3866], ["Al", "4d", 0, 0.5, 0.25]], "relaxed_in": "r²SCAN", "starting_structure": "a measured one from the Crystallography Open Database"}, "values": {"electron_phonon_coupling_lambda": 0.28, "lambda_by_the_element_that_moves": {"La": 0.07, "Zn": 0.12, "Al": 0.08}, "three_lowest_branches_share_of_lambda_percent": 31, "most_strongly_coupled_share_of_the_zone_that_gives_half_of_lambda_percent": 36, "superconducting_temperature_K": 0.0, "superconducting_temperature_at_other_mu_star_K": {"0.10": 0, "0.16": 0}, "superconducting_temperature_anisotropic_K": 0.0, "sommerfeld_coefficient_with_phonon_enhancement_mJ_per_K2_per_mol_of_formula_units": 4.5, "states_of_both_spins_at_fermi_level_per_eV_per_atom": 0.3, "plasma_energy_eV": 4.8, "root_mean_square_fermi_speed_1e6_m_per_s": 0.76, "coupling_weighted_logarithmic_mean_phonon_energy_meV": 16, "coupling_weighted_root_mean_square_phonon_energy_meV": 21, "lambda_times_mean_square_phonon_energy_meV2": 120, "phonon_energy_below_which_half_of_lambda_lies_meV": 15, "highest_phonon_energy_meV": 35}, "ground_state": {"method": "r²SCAN", "program": "dft", "energy_above_hull_meV_per_atom": 0, "magnetic_order": "none"}, "notes_on_the_results": {"notes": ["With an eighth of the points on the mesh for the Fermi surface, λ comes out within 1%. The full mesh's density of states is within 3% of the converged one. The phonons' own mesh wasn't refined. At q = (0.5, 0, 0.5) in the reciprocal axes of the cell that is given, where a distortion would double the primitive cell, the phonons are merely interpolated, so an instability there could be missed."]}, "run_times": {"this_property": ["r²SCAN single point, 2 runs (5 atoms): 3 s (128 k-points) and 7 s (864 k-points) on 4 vCPUs.", "r²SCAN relaxation (5 atoms, 400 k-points, 2 steps): 5 s on 4 vCPUs (AMD EPYC).", "r²SCAN DFPT electron–phonon coupling with its ground state, Boltzmann resistivity and Eliashberg equations (5 atoms, 432 k-points, 16-point q-mesh, 8,192-point fine k- and q-mesh): 79 min on 16 vCPUs (Intel Xeon).", "Together these used 21 vCPU-hours."]}}